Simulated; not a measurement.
{"series": "Cu(cyclo[CCHCHCHCH])(P(CH3)3)* → Cu(P(CH3)3)* + cyclo[CCHCHCHCH]*, on the clean faces of conductors", "what_changes": "the face", "about": "These values are gathered from the members' own records, and the series may have further members that aren't given here. A pair of members is compared in the methods that have both. The methods disagree on it if two put it in opposite orders, each by more than any stated margin, and it's otherwise too close to tell if one is within that margin. Signs are counted likewise. A percentage is null where the mean size is within the margin. Agreement between methods doesn't show that they're right.", "quantities": [{"quantity": "the reaction's energy, in eV", "methods_and_checks": ["Plane-wave PAW DFT. rev-vdW-DF2 made the structures and vibrations, from starts that learned potentials proposed, and r²SCAN+rVV10, optB88-vdW and RPBE are single points on those structures. optB88-vdW is close kin to rev-vdW-DF2, so their agreement shows little, and RPBE has no dispersion, so it binds large fragments too weakly. A star marks what is adsorbed. Each fragment is alone in its cell on a clean face, where a film that grows is crowded and rough. Energies are electronic, with no zero-point energy unless they say so. Against 9 binding energies of H, O and small molecules on Ru, Rh and Ir, derived from measurements, the mean absolute error was 0.33 eV (29% of the mean size) in rev-vdW-DF2, 0.49 (43%) in r²SCAN+rVV10, 0.33 (29%) in optB88-vdW and 0.29 (25%) in RPBE. In rev-vdW-DF2, all of them were too strong. RPBE's error is mostly that of NH₃ and two alkanes, which it binds too weakly or not at all. In rev-vdW-DF2, 7 differences between them of over 0.2 eV (0.61 on average) were 25% off, and 100% had the right sign. So rev-vdW-DF2 missed our pass mark (0.2 eV and 25%, with differences under 50% off and 85% right in sign). Trends between faces are barely tested. No measured case had a halogen, a precursor or a large ligand, or was on Mo or a compound. In all 26 whole reactions that were checked against tabulated enthalpies (of metal halides, carbonyls and RuO₄), all four methods put the way from the gaseous precursor to the film too far uphill, by a mean 1.6 to 1.9 eV a molecule (47% to 57% of the mean size). Their spread doesn't show this error, and how it's shared among the steps is unknown."], "members": [{"member": "Cu(111)", "note": "Cu(cyclo[CCHCHCHCH])(P(CH3)3)* has a ring that lies on the slab, and holds its Cu by only one carbon, so it's well on the way to splitting.", "rev-vdW-DF2": 0.83, "r²SCAN+rVV10": 0.89, "optB88-vdW": 0.83, "RPBE": 0.63}, {"member": "η₂-CuAl(001)", "rev-vdW-DF2": -0.25, "r²SCAN+rVV10": -0.11, "optB88-vdW": -0.29, "RPBE": -0.35}, {"member": "θ-CuAl₂(001)", "rev-vdW-DF2": -0.52, "r²SCAN+rVV10": -0.55, "optB88-vdW": -0.5, "RPBE": -0.69}, {"member": "θ-CuAl₂(101)", "rev-vdW-DF2": -0.52, "r²SCAN+rVV10": -0.59, "optB88-vdW": -0.5, "RPBE": -0.37}]}, {"quantity": "the barrier, as the rise from the reactants to the highest of them, the top and the products, in eV"}]}